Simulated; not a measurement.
{"formula": "C16H10F10KNO", "space_group": "P-1", "property": "spin–orbit splittings at the band edges", "method": {"name": "r²SCAN with spin–orbit coupling", "program": "dft", "known_error": "In our tests on 11 semiconductors with no atom heavier than tellurium, r²SCAN's split-off energies were typically 5% under the measured ones (in Carrier and Wei, arXiv:cond-mat/0403409), while its gaps are usually too narrow, and its spin splittings have had only one test against measurement (Sakano et al., arXiv:1205.3005)."}, "notes": ["The bands, and so the gap, were made self-consistent with spin–orbit coupling, with no atom moved.", "The crystal has an inversion, which with time reversal keeps every level twofold, so no band's spins are split.", "Coordinates of k are in the reciprocal axes of the conventional cell.", "The remaining notes are on the crystal's structure and ground state.", "The gap in r²SCAN+rVV10 is typically 20 to 30% too narrow, by our tests."], "values": {"r²SCAN_gap_without_the_coupling_eV": 2.72, "r²SCAN_gap_with_the_coupling_eV": 2.72, "valence_top_at": "zone-boundary point k = (0, 0, 0.5)", "conduction_bottom_at": "Γ", "valence_spin_splitting_meV": 0, "valence_spin_splitting_coefficient_α_eV_Å": 0, "conduction_spin_splitting_meV": 0, "conduction_spin_splitting_coefficient_α_eV_Å": 0}, "structure": {"cell": {"a": 8.272, "b": 10.276, "c": 10.98, "alpha": 76.6, "beta": 70.51, "gamma": 75.33}, "sites": [["K", "2i", 0.1484, 0.1207, 0.4779], ["C", "2i", 0.0091, 0.8689, 0.9033], ["C", "2i", 0.04, 0.8904, 0.7694], ["C", "2i", 0.0616, 0.4421, 0.3293], ["C", "2i", 0.1144, 0.7633, 0.9622], ["C", "2i", 0.173, 0.8095, 0.684], ["C", "2i", 0.179, 0.3895, 0.2056], ["C", "2i", 0.247, 0.6802, 0.883], ["C", "2i", 0.2744, 0.7022, 0.7489], ["C", "2i", 0.3048, 0.7339, 0.3595], ["C", "2i", 0.3231, 0.7849, 0.4615], ["C", "2i", 0.3635, 0.2495, 0.6559], ["C", "2i", 0.3875, 0.3019, 0.7527], ["C", "2i", 0.3822, 0.1987, 0.1258], ["C", "2i", 0.4434, 0.6913, 0.2556], ["C", "2i", 0.4846, 0.0618, 0.1688], ["C", "2i", 0.4959, 0.7924, 0.4469], ["O", "2i", 0.2635, 0.2523, 0.2385], ["N", "2i", 0.1781, 0.8341, 0.5556], ["H", "2i", 0.043, 0.6156, 0.6206], ["H", "2i", 0.0026, 0.5485, 0.3053], ["H", "2i", 0.1037, 0.3924, 0.1388], ["H", "2i", 0.1368, 0.4374, 0.3961], ["H", "2i", 0.2788, 0.4516, 0.154], ["H", "2i", 0.3086, 0.1898, 0.0623], ["H", "2i", 0.3978, -0.0096, 0.2242], ["H", "2i", 0.4255, 0.9815, 0.9165], ["H", "2i", 0.4383, 0.9284, 0.7712], ["H", "2i", 0.4689, 0.2704, 0.07], ["F", "2i", 0.0676, 0.006, 0.2835], ["F", "2i", 0.0892, 0.7431, 0.0913], ["F", "2i", 0.1225, 0.0502, 0.0235], ["F", "2i", 0.144, 0.7231, 0.3638], ["F", "2i", 0.2029, 0.2353, 0.6634], ["F", "2i", 0.2516, 0.3455, 0.8508], ["F", "2i", 0.3492, 0.5764, 0.9366], ["F", "2i", 0.3997, 0.6121, 0.6804], ["F", "2i", 0.4147, 0.6411, 0.165], ["F", "2i", 0.4732, 0.1519, 0.4647]], "relaxed_in": "r²SCAN+rVV10", "starting_structure": "a measured one from the Crystallography Open Database"}, "ground_state": {"method": "r²SCAN+rVV10", "program": "dft", "energy_above_hull_meV_per_atom": 416, "magnetic_order": "none"}, "notes_on_the_results": {"notes": ["Without the coupling, neither edge is a threefold level that lies clear of the other bands, so no split-off energy is given.", "The remaining notes are on the crystal's structure and ground state.", "Its volume ends 6% smaller than in the measured structure from which it began. The calculation leaves out thermal and zero-point expansion."]}, "run_times": {"this_property": ["r²SCAN single point, 2 runs (78 atoms): 12 s (12 k-points) and 31 s (60 k-points) on 16 vCPUs (AMD EPYC).", "r²SCAN single point with band energies, 2 runs (78 atoms, 12 k-points): 22 s (bands at 22 k-points) and 45 s (bands at 67 k-points) on 16 vCPUs (AMD EPYC).", "r²SCAN+SOC single point with band energies (78 atoms, 12 k-points, with a search for the band edges over many further k-points): 52 s on 16 vCPUs (AMD EPYC).", "Together these used 43 vCPU-minutes."]}}